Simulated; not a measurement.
{"formula": "HgZnTe2", "space_group": "P-4m2", "property": "piezoelectric response", "method": {"name": "r²SCAN+rVV10, from the Berry phases and stresses of strained cells, the Born charges and the vibrations at Γ, at 0 K, with the response to a field in r²SCAN", "program": "dft", "known_error": "In our tests of r²SCAN on three crystals like wurtzite, d₃₃ was 2 to 20% from the measured one, and a soft crystal's coefficients, or those whose electrons' and atoms' parts largely cancel, can be much further off."}, "notes": ["The coefficients are the independent ones of one domain, in Voigt's notation, with x along a and y in the plane of a and b. e is for a held strain, and d for a free crystal.", "The remaining notes are on the crystal's structure and ground state.", "The ground state's two gaps alone don't show whether spin–orbit coupling has inverted the bands.", "Without spin–orbit coupling, a narrow gap in r²SCAN+rVV10 of a compound of Sb, Te, Hg or Tl can be too wide as well as too narrow.", "With spin–orbit coupling a gap in r²SCAN+rVV10 is usually too narrow, unless the bands are inverted, so it needn't be nearer the real one than the gap without."], "caution": "Some of these results are doubtful; see the notes after them.", "structure": {"cell": {"a": 4.439, "c": 6.341}, "sites": [["Hg", "1a", 0, 0, 0], ["Zn", "1c", 0.5, 0.5, 0.5], ["Te", "2g", 0, 0.5, 0.2717]], "relaxed_in": "r²SCAN+rVV10", "starting_structure": "a calculated one from the Materials Project"}, "values": {"largest_longitudinal_e_C_per_m2": 0.14, "largest_longitudinal_d_pC_per_N": null, "largest_shear_d_pC_per_N": null, "size_of_hydrostatic_d_pC_per_N": 0.0, "largest_longitudinal_g_mV_m_per_N": 19.2, "largest_thickness_coupling_k2_percent": 0.2, "largest_shear_thickness_coupling_k2_percent": 0.6, "largest_clamped_film_e31f_C_per_m2": 0.15, "largest_harvesting_figure_GPa": 0.2, "e_C_per_m2": {"e15": -0.15, "e31": -0.06}, "d_pC_per_N": null, "elastic_constants_GPa": {"C11": 76.3, "C12": 26.1, "C13": 40.6, "C33": 63.0, "C44": 24.4, "C66": 11.0}}, "ground_state": {"method": "r²SCAN+rVV10", "program": "dft", "energy_above_hull_meV_per_atom": 11, "magnetic_order": "none"}, "notes_on_the_results": {"notes": ["Strain coefficients, for a free crystal, as calculated but too unsure to count: d₁₅ = −6.1 and d₃₁ = −1.1 pC/N.", "The longitudinal e is largest in size along (x, y, z) = (0.82, 0.00, 0.58), at −0.14 C/m². Of that, +0.92 comes from the electrons with the atoms held, and −1.06 from the atoms' shifts.", "A plate's most nearly longitudinal thickness vibration has a coupling k² of up to 0.2%, with the plate's normal along (x, y, z) = (0.81, 0.00, 0.58). Along it, the static permittivity with the cell held is 16.2, and the stiffness against stretching is 81 GPa. A shear thickness vibration's k² is up to 0.6%, with the normal along a. Its motion is along (x, y, z) = (0.00, 0.00, 1.00), with an e of 0.15 C/m² in size and a stiffness at zero field of 24.4 GPa. The static permittivity along that normal is 17.2.", "In a film that its substrate holds in the plane, the transverse coefficient e₃₁,f, which is the charge on its faces for a stretch in the plane, is up to 0.15 C/m² in size, with the film's normal along the lattice's [110]. With that normal, e₃₁,f is −0.15 C/m² for a stretch along (x, y, z) = (0.50, −0.50, 0.71), against +0.15 for one across that. Of the −0.15, +0.83 comes from the electrons with the atoms held, and −0.98 from the atoms' shifts. The harvesting figure e₃₁,f²/ε is up to 0.2 GPa, with the normal along (x, y, z) = (0.79, 0.00, 0.62), where the film's relative permittivity is 16.1.", "The strain coefficients d are too unsure to count one by one, since together they would change by more than a quarter with C₁₁, C₂₂, … C₆₆ each 1 GPa stiffer and the vibrations stiffer by their likely error. Most of that change comes from the vibrations, the lowest of which is at 28 cm⁻¹. So stiffened, the largest longitudinal d would be 2.0 pC/N and the largest shear coefficient would be 4.3 pC/N. A plate's largest voltage coefficient g is less sensitive, and is 19.2 mV m/N in size, with the field along (x, y, z) = (0.80, 0.00, 0.60). The crystal isn't polar, so an equal pressure on all sides gives no polarisation.", "Those oversensitive figures came out as follows: the largest longitudinal d 2.8 pC/N and the largest shear coefficient 6.1 pC/N.", "The electrons' and the atoms' parts largely cancel, so e and the figures that follow from it are rough.", "Spin–orbit coupling may invert the bands, and these values, which leave it out, could then be far off.", "The remaining notes are on the crystal's structure and ground state.", "Another structure of this formula, one built by analogy in space group I-42d, lies 8 meV per atom below the crystal."]}, "run_times": {"this_property": ["r²SCAN+rVV10 finite-difference Γ-point phonons with their ground state (4 atoms, 294 k-points): 22 s on 16 vCPUs (AMD EPYC).", "r²SCAN DFPT permittivity and Born charges with their ground state (4 atoms, 294 k-points, further k-points of its own for the field's response): 58 s on 4 vCPUs (AMD EPYC).", "r²SCAN+rVV10 single point with Berry-phase polarisation, 5 runs (4 atoms, 700 k-points): 38 to 92 s each on 4 vCPUs (AMD EPYC), summing to 5.0 min.", "Together these used 30 vCPU-minutes."]}}